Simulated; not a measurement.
{"formula": "NbPSe", "space_group": "Immm", "property": "orbital make-up of the electronic states", "method": {"name": "r²SCAN, with Löwdin's projections of the states", "program": "our DFT code", "known_error": "In our tests on 61 crystals, our DFT code and VASP agreed within 0.05 eV on a centre and 1 point on a share nine times in ten, but another choice of orbitals often changes a share by 10 to 60% of itself, and typically moves a centre by 0.1 eV, or by 0.3 for an early metal's d and 0.7 for a metal's p."}, "notes": ["Our DFT code projects the states on free atoms' orbitals, made orthogonal by Löwdin's method, and our own script averages over energy, so counts and shares are approximate.", "A shell's centre is the mean energy of the middle 80% of its filled states, over all its element's atoms, and its marks are the means around their 10% and 90% points. Its count includes its share of the bonds, so a formally empty shell has one too.", "Energies are from the Fermi level, and states are counted down to −17 eV. A shell may have gaps between its marks, so its centre is a mean and needn't be a level. Weight in a distant band can pull a mark far out, and the centre too.", "Densities of states are of both spins, and are converged to about 5%, except beside narrow peaks and in dips. Those at the Fermi level are averaged over about 0.1 eV, so beside a steep edge they take in its tail.", "The rest of the states lies in shells that aren't named, such as most elements' outer s, or in no orbital, as between the atoms. Most metals' empty p shells aren't projected on, so their neighbours' counts and shares take in part of that weight.", "These states are calculated without spin–orbit coupling, which would split Se 4p."], "structure": {"cell": {"a": 3.515, "b": 4.834, "c": 12.423}, "sites": [["Nb", "4i", 0, 0, 0.3841], ["P", "4g", 0, 0.237, 0], ["Se", "4j", 0.5, 0, 0.2131]], "relaxed_in": "r²SCAN", "starting_structure": "a measured one from the Crystallography Open Database"}, "values": {"filled_shells": {"Nb 4d": {"electrons_per_atom": 4.2, "centre_eV": -3.68, "lower_mark_eV": null, "upper_mark_eV": -1.1}, "P 3p": {"electrons_per_atom": 3.5, "centre_eV": -4.54, "lower_mark_eV": null, "upper_mark_eV": -2.2}, "Se 4p": {"electrons_per_atom": 4.4, "centre_eV": -4.06, "lower_mark_eV": -6.5, "upper_mark_eV": -1.7}}, "states_at_the_fermi_level_per_eV_per_atom": 0.35, "mean_states_per_eV_per_atom_in_ranges_from_the_fermi_level": {"−1.5 to 0 eV": 0.23, "−0.3 to 0 eV": 0.28, "0 to 0.3 eV": 0.63, "0 to 1.5 eV": 0.58}, "shares_at_the_fermi_level_percent": {"Nb 4d": 57, "Se 4p": 17, "P 3p": 12, "the rest": 14}, "states_at_the_fermi_level_per_eV_per_atom_of_its_element": {"Nb 4d": 0.61, "P 3p": 0.13, "Se 4p": 0.18}}, "ground_state": {"method": "r²SCAN", "program": "our DFT code", "energy_above_hull_meV_per_atom": 57, "magnetic_order": "none"}, "notes_on_the_results": {"notes": ["Part of Nb 4d lies far down, among the s bands, which pull its lower mark down to −9.1 eV, so that isn't given as a value.", "Part of P 3p lies far down, among the s bands, which pull its lower mark down to −8.8 eV, so that isn't given as a value.", "Within 1.5 eV of the Fermi level the density of states, per eV and atom and averaged over about 0.1 eV, is highest (0.83) at +0.30 eV. It stays above half of that from +0.03 to +0.83 eV. Within 1.5 eV of the Fermi level it is lowest (0.073) at −1.30 eV."]}, "run_times": {"this_property": ["Our DFT code, r²SCAN single point with density of states (6 atoms, 11×11×11 k-mesh, 19×19×19 k-mesh for the density of states): 23 s on 16 vCPUs (AMD EPYC)."]}}